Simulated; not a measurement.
{"formula": "Ag10Si3S11", "space_group": "P-1", "property": "self-trapping of a carrier as a small polaron", "of": {"carrier": "electron"}, "method": {"name": "r²SCAN supercell at one k-point, searched from several distortions in PBEsol, with the carrier's self-interaction avoided by taking its energy from an orbital of the distorted, neutral cell and its forces from a run with a twentieth of it", "program": "VASP 6.6.1, with our DFT code for the permittivities", "known_error": "In 34 cases in oxides and halides, of which only three were free holes, it agreed with measurement on whether a carrier traps itself."}, "notes": ["Only a few of the crystal's bonds and sites were distorted, so a trap elsewhere isn't ruled out.", "The remaining notes are on the crystal's structure and ground state.", "r²SCAN puts Cu's and Ag's filled d levels too high, so such a compound's gap is typically 0.6 to 1.1 eV too narrow, and can close."], "caution": "The crystal's structure or ground state is in some doubt; see the notes after the results.", "structure": {"cell": {"a": 6.433, "b": 12.389, "c": 13.569, "alpha": 68.7, "beta": 80.06, "gamma": 79.15}, "sites": [["Ag", "2i", 0.0087, 0.2668, 0.3129], ["Ag", "2i", 0.0588, 0.687, 0.4706], ["Ag", "2i", 0.1143, 0.9625, 0.6534], ["Ag", "2i", 0.2051, 0.5852, 0.0357], ["Ag", "2i", 0.2349, 0.4007, 0.8316], ["Ag", "2i", 0.2864, 0.8375, 0.1225], ["Ag", "2i", 0.2851, 0.3615, 0.6297], ["Ag", "2i", 0.3278, 0.0234, 0.9009], ["Ag", "2i", 0.3916, 0.9674, 0.2989], ["Ag", "2i", 0.3367, 0.7308, 0.8108], ["Si", "2i", 0.1938, 0.1793, 0.0639], ["Si", "2i", 0.3024, 0.5137, 0.3021], ["Si", "2i", 0.4845, 0.2094, 0.4604], ["S", "2i", 0.0168, 0.5258, 0.6647], ["S", "2i", 0.0312, 0.3285, 0.1049], ["S", "2i", 0.1053, 0.0175, 0.1782], ["S", "2i", 0.1111, 0.2021, 0.911], ["S", "2i", 0.1945, 0.8639, 0.5141], ["S", "2i", 0.285, 0.1564, 0.609], ["S", "2i", 0.3232, 0.6796, 0.3084], ["S", "2i", 0.3954, 0.1718, 0.3365], ["S", "2i", 0.4704, 0.4962, 0.1577], ["S", "2i", 0.4705, 0.8186, 0.9456], ["S", "2i", 0.4819, 0.3963, 0.4295]], "relaxed_in": "r²SCAN", "starting_structure": "a calculated one from the Materials Project"}, "values": {"trapping_energy_eV": 0.0}, "ground_state": {"method": "r²SCAN", "program": "our DFT code", "energy_above_hull_meV_per_atom": 0, "magnetic_order": "none"}, "notes_on_the_results": {"notes": ["The supercell has 96 atoms, and its images lie 12.8 Å apart. In that cell, at one mean-value k-point, away from Γ, VASP relaxed four starting distortions with PBEsol, in which none bound the electron, and then the likeliest of them with r²SCAN. In r²SCAN, at that k-point, the undistorted cell's lowest empty orbital is 59% on Ag and 40% on S, counting only what lies within spheres about the atoms, which would miss much of it if it is s-like.", "No self-trapped electron was found. From the likeliest starting structure it spread too far to count as localised in both functionals, even when the forces that it exerts on the atoms were artificially increased. So the trapping energy is given as 0. A large polaron, wider than the cell, isn't ruled out.", "A starting distortion around a single atom was calculated for Ag, and for no other element. A lower state may have been missed, since the starting structures covered three of the ten sites of Ag.", "The remaining notes are on the crystal's structure and ground state.", "The crystal's relaxation moved far from the starting structure."]}, "run_times": {"this_property": ["Our DFT code, r²SCAN single point (48 atoms, 12 k-points): 7 s on 16 vCPUs (AMD EPYC).", "Our DFT code, r²SCAN DFPT Γ-point phonons, permittivity and Born charges with their ground state (48 atoms, 24 k-points, further k-points of its own for the field's response): 38 min on 16 vCPUs (Intel Xeon).", "Our DFT code, r²SCAN DFPT Γ-point phonons with their ground state (48 atoms, 72 k-points): 70 min on 16 vCPUs (Intel Xeon)."]}}